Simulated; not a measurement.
{"formula": "HgCN2", "space_group": "P2_1/c", "property": "Bader charges", "method": {"name": "r²SCAN+rVV10, with Bader's analysis of the density", "program": "our DFT code", "known_error": "In our tests on over 100 crystals, our DFT code's and VASP's mean charges of an element differed by 0.01 e in the median, and by about 0.3 e at most, in perchlorates, where our DFT code's match a calculation with all the electrons."}, "notes": ["Sites are numbered by element in the order of the structure's list, and are given only where an element's atoms differ by 0.05 e or more.", "A Bader charge is not an oxidation state: in a salt it's usually smaller, and in an alloy it also counts how the atoms share the space.", "Our own script averages the atoms' charges, and gives any maximum of the density on a bond between two like atoms of a non-metal or metalloid to those atoms.", "The values leave out spin–orbit coupling.", "The remaining notes are on the crystal's structure and ground state.", "The gap in r²SCAN+rVV10 is typically 20 to 30% too narrow, by our tests."], "caution": "The crystal's structure or ground state is in some doubt; see the notes after the results.", "structure": {"cell": {"a": 5.488, "b": 6.997, "c": 6.724, "beta": 111.48}, "sites": [["Hg", "4e", 0.0075, 0.1138, 0.2557], ["C", "4e", 0.434, 0.6386, 0.7753], ["N", "4e", 0.1835, 0.6385, 0.7086], ["N", "4e", 0.3344, 0.1365, 0.6702]], "relaxed_in": "r²SCAN+rVV10", "starting_structure": "a calculated one from the Materials Project"}, "values": {"mean_charges_e": {"Hg": 1.0, "C": 1.73, "N": -1.37}, "charges_of_unlike_sites_e": {"N1": -1.31, "N2": -1.42}, "mean_basin_volumes_Å3": {"Hg": 20.7, "C": 7.4, "N": 16.0}}, "ground_state": {"method": "r²SCAN+rVV10", "program": "our DFT code", "energy_above_hull_meV_per_atom": 439, "magnetic_order": "none"}, "notes_on_the_results": {"notes": ["The remaining notes are on the crystal's structure and ground state.", "Another structure of this formula, one from the Materials Project in space group Pbca, lies 29 meV per atom below the crystal."]}, "run_times": {"this_property": ["Our DFT code, r²SCAN+rVV10 single point with Bader charges (16 atoms, 168 k-points): 7 s on 16 vCPUs (AMD EPYC)."]}}